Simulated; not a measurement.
{"formula": "La3Al2CrO9", "space_group": "P-3m1", "property": "band gap and magnetic moments under pressure", "method": {"name": "r²SCAN+U (U = 1 eV on Cr), from cells of slightly less and more volume with the shape and atoms relaxed, at 0 K", "program": "dft", "known_error": "In our tests of r²SCAN on nine mostly stiff crystals without moments, the gap's dE/d ln V was on average 1.0 eV from the measured one and its dE/dP 7 meV per GPa, though a soft crystal's error per GPa can be many times that, and those tests say nothing of a magnet's slopes."}, "notes": ["The remaining notes are on the crystal's structure and ground state.", "In our tests on oxides, the gap in r²SCAN with a U missed measured ones by 0.5 eV on average, and was about as often too wide as too narrow.", "r²SCAN+U can choose the wrong magnetic order, or give one to a crystal that really has none."], "structure": {"cell": {"a": 5.396, "c": 6.615}, "sites": [["La", "1a", 0, 0, 0], ["La", "2d", "1/3", "2/3", 0.3344], ["Al", "2d", "1/3", "2/3", 0.8379], ["Cr", "1b", 0, 0, 0.5], ["O", "3e", 0.5, 0, 0], ["O", "6i", 0.1699, 0.8301, 0.6714]], "relaxed_in": "r²SCAN+U (U = 1 eV on Cr)", "starting_structure": "a calculated one from the Alexandria database"}, "values": {"gap_slope_with_pressure_meV_per_GPa": -9.9, "gap_slope_with_log_volume_eV": 2.07, "least_direct_gap_slope_with_log_volume_eV": 1.8, "log_moment_slope_with_log_volume": 0.13, "hydrostatic_bulk_modulus_GPa": 209}, "ground_state": {"method": "r²SCAN+U", "program": "dft", "energy_above_hull_meV_per_atom": 16, "band_gap_eV": 2.91, "magnetic_order": "antiferromagnetic"}, "notes_on_the_results": {"notes": ["With 2% less and more volume (steps of 0.02 in ln V), and the shape and atoms relaxed, in the same magnetic order, the pressure changes by +4.36 and −4.00 GPa, which is a bulk modulus of 209 GPa. Each 1% of volume changes a by 0.33% and c by 0.33%.", "The r²SCAN+U gap changes by −42 meV when squeezed and by +41 meV when stretched, so dE/d ln V is 2.07 eV and dE/dP is −9.9 meV per GPa.", "The least direct gap changes by −37 meV when squeezed and by +35 meV when stretched, so its dE/d ln V is 1.80 eV and its dE/dP is −8.6 meV per GPa.", "The integral of the spin density's size, which is 0.21 μB per atom, changes by −0.25% when squeezed and by +0.26% when stretched, so d ln m/d ln V is 0.13."]}, "run_times": {"this_property": ["r²SCAN+U relaxation in a fixed cell, 7 runs (30 atoms, 135 k-points, spin-polarised): from 28 s (1 step) to 63 s (4 steps) on 16 vCPUs (AMD EPYC), summing to 5.9 min.", "r²SCAN+U single point with band energies, 3 runs (30 atoms, 135 k-points, spin-polarised): from 30 s (bands at 41 k-points) to 37 s (bands at 51 k-points) on 16 vCPUs (AMD EPYC), summing to 99 s.", "Together these used 2.0 vCPU-hours."]}}